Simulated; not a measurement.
{"formula": "SrZn2GeSi", "space_group": "I4mm", "property": "electric field gradients and quadrupole couplings", "method": {"name": "r²SCAN", "program": "dft", "known_error": "In our tests on 74 crystals, 83 quadrupole couplings of various elements lay typically 10% from the measured ones, and within 25% four times in five, though small ones can be far off."}, "notes": ["The gradients are for atoms at rest. Vzz is the tensor's principal value of largest size. A coupling is the size of eQVzz/h, for the isotope's tabulated quadrupole moment Q (Stone, IAEA, INDC(NDS)-0833, 2021)."], "caution": "Some of these results are doubtful; see the notes after them.", "structure": {"cell": {"a": 4.361, "c": 10.309}, "sites": [["Sr", "2a", 0, 0, 0], ["Zn", "4b", 0, 0.5, 0.2484], ["Ge", "2a", 0, 0, 0.3845], ["Si", "2a", 0, 0, 0.6229]], "relaxed_in": "r²SCAN", "starting_structure": "a calculated one from the Open Quantum Materials Database"}, "values": {"sites": {"Sr": {"Vzz_1e21_V_per_m2": 2.38, "asymmetry": 0.0, "isotope": "87Sr", "quadrupole_coupling_size_MHz": 17.5, "highest_NQR_line_MHz": 2.92}, "Zn": {"Vzz_1e21_V_per_m2": -2.42, "asymmetry": 0.72, "Vzz_axis": "along c", "isotope": "67Zn", "quadrupole_coupling_size_MHz": 7.13, "highest_NQR_line_MHz": 1.97}, "Ge": {"Vzz_1e21_V_per_m2": 6.3, "asymmetry": 0.0, "isotope": "73Ge", "quadrupole_coupling_size_MHz": 29.9, "highest_NQR_line_MHz": 4.98}, "Si": {"Vzz_1e21_V_per_m2": 2.53, "asymmetry": 0.0}}}, "ground_state": {"method": "r²SCAN", "program": "dft", "energy_above_hull_meV_per_atom": 11, "magnetic_order": "none"}, "notes_on_the_results": {"notes": ["At Sr, Ge and Si, a coarser mesh of k-points may change the gradient by up to a quarter, or by 0.04 × 10²¹ V/m² where it is small."]}, "run_times": {"this_property": ["r²SCAN single point with electric field gradients, 2 runs (5 atoms): 22 s (2,025 k-points) and 40 s (4,000 k-points) on 4 vCPUs (AMD EPYC)."]}}